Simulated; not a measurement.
{"formula": "RbK2MnBr6", "space_group": "P2_1/c", "property": "Bader charges", "method": {"name": "r²SCAN+U+rVV10 (U = 1.7 eV on Mn), with Bader's analysis of the density", "program": "our DFT code", "known_error": "In our tests on over 100 crystals, our DFT code's and VASP's mean charges of an element differed by 0.01 e in the median, and by about 0.3 e at most, in perchlorates, where our DFT code's match a calculation with all the electrons."}, "notes": ["Sites are numbered by element in the order of the structure's list, and are given only where an element's atoms differ by 0.05 e or more.", "A Bader charge is not an oxidation state: in a salt it's usually smaller, and in an alloy it also counts how the atoms share the space.", "Our own script averages the atoms' charges, and gives any maximum of the density on a bond between two like atoms of a non-metal or metalloid to those atoms.", "The remaining notes are on the crystal's structure and ground state.", "In our tests on five chlorides and bromides, the gap in r²SCAN with a U was up to 1.5 eV too narrow.", "r²SCAN+U+rVV10 can choose the wrong magnetic order, or give one to a crystal that really has none."], "caution": "The crystal's structure or ground state is in some doubt; see the notes after the results.", "values": {"mean_charges_e": {"Rb": 0.84, "K": 0.85, "Mn": 1.46, "Br": -0.67}, "charges_of_unlike_sites_e": {"Br1": -0.63, "Br2": -0.77, "Br3": -0.6}, "mean_basin_volumes_Å3": {"Rb": 28.8, "K": 22.0, "Mn": 10.9, "Br": 40.9}}, "structure": {"cell": {"a": 7.457, "b": 8.423, "c": 12.396, "beta": 121.62}, "sites": [["Rb", "2a", 0, 0, 0], ["K", "4e", 0.1994, 0.0877, 0.7424], ["Mn", "2d", 0.5, 0, 0.5], ["Br", "4e", 0.1804, 0.1548, 0.4585], ["Br", "4e", 0.2598, 0.7275, 0.4066], ["Br", "4e", 0.4302, 0.0707, 0.2864]], "relaxed_in": "r²SCAN+U+rVV10 (U = 1.7 eV on Mn)", "starting_structure": "a calculated one from the Alexandria database"}, "ground_state": {"method": "r²SCAN+U+rVV10", "program": "our DFT code", "energy_above_hull_meV_per_atom": 70, "magnetic_order": "ferromagnetic", "kind_of_order_is_decided_in_this_method": false}, "notes_on_the_results": {"notes": ["The remaining notes are on the crystal's structure and ground state.", "The magnetic order is undecided, since the lowest states are too close to rank with confidence. The spins lie 7.5 Å or more apart and hardly couple, so they would be paramagnetic at all but the lowest temperatures.", "The gap depends on the order: in r²SCAN+U+rVV10 and on the same k-points, another state, with opposed spins and no net moment, has a gap that is 0.08 eV wider."]}, "run_times": {"this_property": ["Our DFT code, r²SCAN+U+rVV10 single point with Bader charges (20 atoms, 72 k-points, spin-polarised): 29 s on 16 vCPUs (AMD EPYC)."]}}